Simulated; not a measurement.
{"formula": "Sc4GeBiSe2", "space_group": "P2/m", "property": "optical response and colour of a metal", "method": {"name": "r²SCAN", "program": "dft", "known_error": "In our tests on 21 metals, its reflectance near 633 nm missed the measured one by 4 percentage points in the median, but by 19 to 28 in copper, TiN and AuAl₂, and in an earlier test by 38 in VN."}, "notes": ["The spectrum is that of independent particles, without local fields or spin–orbit coupling. The free electrons' damping isn't calculated, but taken as 0.1 eV. The transitions between bands are smeared by 0.1 eV, and their lifetimes, which would smooth peaks and dips, are left out.", "A reflectance is a flat surface's at normal incidence, and the colour is that of its mirror reflection in daylight. They and ε are means over polarisations. The film is free-standing and has that mean ε, and the sunlight is AM1.5G. The sphere is far smaller than the wavelength, and a value for a range is a mean over photon energy.", "The lowest plasmon is taken as the first energy at which ε₁ rises through zero with an ε₂ under 2, or under 5 if that zero is sharp. The strongest peak of energy loss can lie far higher. Over 8 eV ε₁ often grazes zero, so the plasmon can be many eV wide, and another zero could have counted. Its energy hasn't been tested against measurement."], "structure": {"cell": {"a": 6.895, "b": 3.966, "c": 6.923, "beta": 109.26}, "sites": [["Sc", "2m", 0.2539, 0, 0.7703], ["Sc", "2n", 0.2429, 0.5, 0.2322], ["Ge", "1a", 0, 0, 0], ["Bi", "1f", 0, 0.5, 0.5], ["Se", "1e", 0.5, 0.5, 0], ["Se", "1g", 0.5, 0, 0.5]], "relaxed_in": "r²SCAN", "starting_structure": "a calculated one from the Alexandria database"}, "values": {"unscreened_plasma_energy_of_free_electrons_eV": 3.41, "least_unscreened_plasma_energy_over_polarisations_eV": 3.14, "polarisation_of_plasmon_and_onset": "in the direction in which the crystal conducts best", "lowest_plasmon_eV": 16.99, "interband_onset_eV": null, "reflectance_percent": {"450 nm": 38, "550 nm": 42, "633 nm": 42, "650 nm": 42}, "permittivity_at_633_nm": {"ε1": 7.1, "ε2": 14}, "interband_ε2": {"0.5 eV": 2.1, "0.75 eV": 4.6, "1 eV": 8.1, "1.25 eV": 11, "1.5 eV": 13, "2 eV": 14, "3 eV": 9.8, "5 eV": 7.9}, "colour_CIELAB": {"L*": 70, "a*": 0, "b*": 4, "C*": 4}, "sunlight_absorbed_by_an_opaque_piece_percent": 58, "daylight_through_a_10_nm_film_percent": 33, "width_of_hyperbolic_range_eV": 0.0, "absorption_of_a_small_sphere_in_water_um2_per_um3": {"400 to 700 nm": 15, "700 to 1350 nm": 5.7}, "mean_interband_ε2_from_800_to_2500_nm": 8.1}, "ground_state": {"method": "r²SCAN", "program": "dft", "energy_above_hull_meV_per_atom": 62, "magnetic_order": "none"}, "notes_on_the_results": {"notes": ["The free electrons' plasma energy is 3.41 eV (3.6 along b, 3.5 along a and 3.1 perpendicular to the ab plane). The plasmon is given for light polarised in the direction in which the crystal conducts best. That polarisation's ε₁ first rises through zero at 0.78 eV, but with an ε₂ of 9.2 that is too damped to count as a plasmon. The lowest zero that is sharp, or has little loss, is the plasmon at 16.99 eV.", "Up to 8 eV, the mean ε₂ of the transitions between bands has a local peak of 14 at 2.0 eV. For light polarised in the direction in which the crystal conducts best, the ε₂ of the transitions between bands is already over 1 at 0.3 eV, the lowest energy that is looked at, so no onset is given. A clear window, in which it stays under 1 just above the plasmon, is looked for only where the plasmon lies under 5 eV.", "At 633 nm, depending on the polarisation, the reflectance runs from 39 to 44%, a contrast of 5 points.", "Between 0.5 and 5 eV, a small sphere of it in water absorbs with its most prominent peak at 0.74 eV, where its cross-section for each volume is 9.2 μm² per μm³ and ε is −3.8 + 5.8i for the polarisation that absorbs most. By 5 eV that cross-section has risen further, to 49. The sphere's plasmon needs ε₁ near −3.5 and a small ε₂.", "From 5.41 eV to 6.03 eV, ε₁ is negative for one polarisation and positive for another, and that is the widest of several such stretches. But to count as hyperbolic it has to be larger in size than ε₂ in both, and no such range is 0.05 eV wide. Within that stretch it comes nearest at 5.71 eV, where ε is −0.92 + 8.4i along b and 0.82 + 7.4i nearly perpendicular to the bc plane."]}, "run_times": {"this_property": ["r²SCAN single point with independent-particle optics (8 atoms, 336 k-points, 168-point k-mesh for the optics, 125 bands, k·p interpolation between the k-points): 1.9 min on 4 vCPUs (AMD EPYC)."]}}